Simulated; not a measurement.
{"series": "Responses to fields and strains: Ga0.75Sc0.25N with 2 X on cation sites, in a cell of 48 formula units, stress-free", "what_changes": "the element X", "about": "These values are gathered from the members' own records, and the series may have further members that aren't given here. A pair of members is compared in the methods that have both. The methods disagree on it if two put it in opposite orders, each by more than any stated margin, and it's otherwise too close to tell if one is within that margin. Signs are counted likewise. A percentage is null where the mean size is within the margin. Agreement between methods doesn't show that they're right.", "quantities": [{"quantity": "the wurtzite phase's static permittivity along c", "methods_and_checks": ["DFT, for one domain at 0 K, from structures that the learned potential PET-MAD proposed. Each functional has its own relaxations. Against measurements, the static permittivity of stress-free cells in r²SCAN+rVV10 had errors of +0 to +1% (2 values) in GaN."], "members": [{"member": "B", "r²SCAN+rVV10": 13.09, "r²SCAN": 13.19, "PBEsol": 13.7, "LDA": 13.27, "HSE06": 12.63}, {"member": "Y", "r²SCAN+rVV10": 13.1, "r²SCAN": 13.15, "PBEsol": 13.86, "LDA": 13.51, "HSE06": 12.68}, {"member": "La", "r²SCAN+rVV10": 13.75, "r²SCAN": 13.83, "PBEsol": 14.57, "LDA": 14.21, "HSE06": 13.29}, {"member": "Lu", "r²SCAN+rVV10": 12.84, "r²SCAN": 12.89, "PBEsol": 13.57, "LDA": 13.21, "HSE06": 12.45}, {"member": "Gd", "r²SCAN+rVV10": 13.11, "r²SCAN": 13.16, "PBEsol": 13.86, "LDA": 13.51, "HSE06": 12.7}, {"member": "In", "r²SCAN+rVV10": 12.59, "r²SCAN": 12.66, "PBEsol": 13.31, "LDA": 12.91, "HSE06": 12.19}], "agreement": {"margin": 0.05, "all methods": {"on_each_member's_sign": {"agree": 6, "disagree": 0}, "on_each_pair's_order": {"agree": 12, "disagree": 0, "too_close_to_tell": 3}}, "r²SCAN against r²SCAN+rVV10": {"on_each_member's_sign": {"agree": 6, "disagree": 0}, "on_each_pair's_order": {"agree": 12, "disagree": 0, "too_close_to_tell": 3}, "mean_difference": 0.0667, "mean_absolute_difference_as_percent_of_the_mean_size": 0.5, "mean_absolute_difference_in_changes_between_members_as_percent_of_their_mean_size": 5.4}, "PBEsol against r²SCAN+rVV10": {"on_each_member's_sign": {"agree": 6, "disagree": 0}, "on_each_pair's_order": {"agree": 12, "disagree": 0, "too_close_to_tell": 3}, "mean_difference": 0.732, "mean_absolute_difference_as_percent_of_the_mean_size": 5.6, "mean_absolute_difference_in_changes_between_members_as_percent_of_their_mean_size": 18.0}, "LDA against r²SCAN+rVV10": {"on_each_member's_sign": {"agree": 6, "disagree": 0}, "on_each_pair's_order": {"agree": 12, "disagree": 0, "too_close_to_tell": 3}, "mean_difference": 0.357, "mean_absolute_difference_as_percent_of_the_mean_size": 2.7, "mean_absolute_difference_in_changes_between_members_as_percent_of_their_mean_size": 25.7}, "HSE06 against r²SCAN+rVV10": {"on_each_member's_sign": {"agree": 6, "disagree": 0}, "on_each_pair's_order": {"agree": 12, "disagree": 0, "too_close_to_tell": 3}, "mean_difference": -0.423, "mean_absolute_difference_as_percent_of_the_mean_size": 3.2, "mean_absolute_difference_in_changes_between_members_as_percent_of_their_mean_size": 8.2}}}, {"quantity": "the wurtzite phase's e33, in C/m²", "methods_and_checks": ["DFT, for one domain at 0 K, from structures that the learned potential PET-MAD proposed. Each functional has its own relaxations. This quantity wasn't checked against measurements in GaN."], "members": [{"member": "B", "r²SCAN+rVV10": 1.46, "r²SCAN": 1.36, "PBEsol": 1.46, "LDA": 1.57, "HSE06": 1.42}, {"member": "Y", "r²SCAN+rVV10": 1.71, "r²SCAN": 1.62, "PBEsol": 1.69, "LDA": 1.81, "HSE06": 1.64}, {"member": "La", "r²SCAN+rVV10": 1.64, "r²SCAN": 1.55, "PBEsol": 1.65, "LDA": 1.76, "HSE06": 1.58}, {"member": "Lu", "r²SCAN+rVV10": 1.66, "r²SCAN": 1.56, "PBEsol": 1.63, "LDA": 1.74, "HSE06": 1.59}, {"member": "Gd", "r²SCAN+rVV10": 1.67, "r²SCAN": 1.57, "PBEsol": 1.65, "LDA": 1.76, "HSE06": 1.6}, {"member": "In", "r²SCAN+rVV10": 1.52, "r²SCAN": 1.43, "PBEsol": 1.48, "LDA": 1.58, "HSE06": 1.45}], "agreement": {"margin": 0.015, "all methods": {"on_each_member's_sign": {"agree": 6, "disagree": 0}, "on_each_pair's_order": {"agree": 11, "disagree": 1, "too_close_to_tell": 3}}, "r²SCAN against r²SCAN+rVV10": {"on_each_member's_sign": {"agree": 6, "disagree": 0}, "on_each_pair's_order": {"agree": 13, "disagree": 0, "too_close_to_tell": 2}, "mean_difference": -0.095, "mean_absolute_difference_as_percent_of_the_mean_size": 5.9, "mean_absolute_difference_in_changes_between_members_as_percent_of_their_mean_size": 5.2}, "PBEsol against r²SCAN+rVV10": {"on_each_member's_sign": {"agree": 6, "disagree": 0}, "on_each_pair's_order": {"agree": 12, "disagree": 1, "too_close_to_tell": 2}, "mean_difference": -0.0167, "mean_absolute_difference_as_percent_of_the_mean_size": 1.2, "mean_absolute_difference_in_changes_between_members_as_percent_of_their_mean_size": 19.8}, "LDA against r²SCAN+rVV10": {"on_each_member's_sign": {"agree": 6, "disagree": 0}, "on_each_pair's_order": {"agree": 11, "disagree": 1, "too_close_to_tell": 3}, "mean_difference": 0.0933, "mean_absolute_difference_as_percent_of_the_mean_size": 5.8, "mean_absolute_difference_in_changes_between_members_as_percent_of_their_mean_size": 23.3}, "HSE06 against r²SCAN+rVV10": {"on_each_member's_sign": {"agree": 6, "disagree": 0}, "on_each_pair's_order": {"agree": 13, "disagree": 0, "too_close_to_tell": 2}, "mean_difference": -0.0633, "mean_absolute_difference_as_percent_of_the_mean_size": 3.9, "mean_absolute_difference_in_changes_between_members_as_percent_of_their_mean_size": 10.5}}}, {"quantity": "the wurtzite phase's d33 with its plane clamped, in pm/V", "methods_and_checks": ["DFT, for one domain at 0 K, from structures that the learned potential PET-MAD proposed. Each functional has its own relaxations. This quantity wasn't checked against measurements in GaN."], "members": [{"member": "B", "r²SCAN+rVV10": 5.44, "r²SCAN": 5.04, "PBEsol": 5.7, "LDA": 5.82, "HSE06": 5.18}, {"member": "Y", "r²SCAN+rVV10": 6.97, "r²SCAN": 6.56, "PBEsol": 7.29, "LDA": 7.42, "HSE06": 6.57}, {"member": "La", "r²SCAN+rVV10": 6.57, "r²SCAN": 6.23, "PBEsol": 7.04, "LDA": 7.12, "HSE06": 6.29}, {"member": "Lu", "r²SCAN+rVV10": 6.68, "r²SCAN": 6.27, "PBEsol": 6.9, "LDA": 7.02, "HSE06": 6.32}, {"member": "Gd", "r²SCAN+rVV10": 6.76, "r²SCAN": 6.35, "PBEsol": 7.06, "LDA": 7.19, "HSE06": 6.38}, {"member": "In", "r²SCAN+rVV10": 5.77, "r²SCAN": 5.43, "PBEsol": 5.89, "LDA": 5.98, "HSE06": 5.42}], "agreement": {"margin": 0.05, "all methods": {"on_each_member's_sign": {"agree": 6, "disagree": 0}, "on_each_pair's_order": {"agree": 13, "disagree": 1, "too_close_to_tell": 1}}, "r²SCAN against r²SCAN+rVV10": {"on_each_member's_sign": {"agree": 6, "disagree": 0}, "on_each_pair's_order": {"agree": 14, "disagree": 0, "too_close_to_tell": 1}, "mean_difference": -0.385, "mean_absolute_difference_as_percent_of_the_mean_size": 6.0, "mean_absolute_difference_in_changes_between_members_as_percent_of_their_mean_size": 5.3}, "PBEsol against r²SCAN+rVV10": {"on_each_member's_sign": {"agree": 6, "disagree": 0}, "on_each_pair's_order": {"agree": 13, "disagree": 1, "too_close_to_tell": 1}, "mean_difference": 0.282, "mean_absolute_difference_as_percent_of_the_mean_size": 4.4, "mean_absolute_difference_in_changes_between_members_as_percent_of_their_mean_size": 19.5}, "LDA against r²SCAN+rVV10": {"on_each_member's_sign": {"agree": 6, "disagree": 0}, "on_each_pair's_order": {"agree": 14, "disagree": 1}, "mean_difference": 0.393, "mean_absolute_difference_as_percent_of_the_mean_size": 6.2, "mean_absolute_difference_in_changes_between_members_as_percent_of_their_mean_size": 19.4}, "HSE06 against r²SCAN+rVV10": {"on_each_member's_sign": {"agree": 6, "disagree": 0}, "on_each_pair's_order": {"agree": 14, "disagree": 0, "too_close_to_tell": 1}, "mean_difference": -0.338, "mean_absolute_difference_as_percent_of_the_mean_size": 5.3, "mean_absolute_difference_in_changes_between_members_as_percent_of_their_mean_size": 9.4}}}, {"quantity": "the wurtzite phase's thickness coupling kt², in %", "methods_and_checks": ["DFT, for one domain at 0 K, from structures that the learned potential PET-MAD proposed. Each functional has its own relaxations. This quantity wasn't checked against measurements in GaN."], "members": [{"member": "B", "r²SCAN+rVV10": 6.4, "r²SCAN": 5.5, "PBEsol": 6.4, "LDA": 7.2, "HSE06": 6.2}, {"member": "Y", "r²SCAN+rVV10": 9.3, "r²SCAN": 8.3, "PBEsol": 9.1, "LDA": 10.1, "HSE06": 8.8}, {"member": "La", "r²SCAN+rVV10": 8.1, "r²SCAN": 7.3, "PBEsol": 8.2, "LDA": 9.0, "HSE06": 7.8}, {"member": "Lu", "r²SCAN+rVV10": 8.9, "r²SCAN": 7.9, "PBEsol": 8.6, "LDA": 9.4, "HSE06": 8.4}, {"member": "Gd", "r²SCAN+rVV10": 8.9, "r²SCAN": 7.9, "PBEsol": 8.7, "LDA": 9.6, "HSE06": 8.3}, {"member": "In", "r²SCAN+rVV10": 7.3, "r²SCAN": 6.5, "PBEsol": 6.9, "LDA": 7.6, "HSE06": 6.8}], "agreement": {"margin": 0.15, "all methods": {"on_each_member's_sign": {"agree": 6, "disagree": 0}, "on_each_pair's_order": {"agree": 14, "disagree": 0, "too_close_to_tell": 1}}, "r²SCAN against r²SCAN+rVV10": {"on_each_member's_sign": {"agree": 6, "disagree": 0}, "on_each_pair's_order": {"agree": 14, "disagree": 0, "too_close_to_tell": 1}, "mean_difference": -0.917, "mean_absolute_difference_as_percent_of_the_mean_size": 11.2, "mean_absolute_difference_in_changes_between_members_as_percent_of_their_mean_size": 8.5}, "PBEsol against r²SCAN+rVV10": {"on_each_member's_sign": {"agree": 6, "disagree": 0}, "on_each_pair's_order": {"agree": 14, "disagree": 0, "too_close_to_tell": 1}, "mean_difference": -0.167, "mean_absolute_difference_as_percent_of_the_mean_size": 2.5, "mean_absolute_difference_in_changes_between_members_as_percent_of_their_mean_size": 16.9}, "LDA against r²SCAN+rVV10": {"on_each_member's_sign": {"agree": 6, "disagree": 0}, "on_each_pair's_order": {"agree": 14, "disagree": 0, "too_close_to_tell": 1}, "mean_difference": 0.667, "mean_absolute_difference_as_percent_of_the_mean_size": 8.2, "mean_absolute_difference_in_changes_between_members_as_percent_of_their_mean_size": 19.9}, "HSE06 against r²SCAN+rVV10": {"on_each_member's_sign": {"agree": 6, "disagree": 0}, "on_each_pair's_order": {"agree": 14, "disagree": 0, "too_close_to_tell": 1}, "mean_difference": -0.433, "mean_absolute_difference_as_percent_of_the_mean_size": 5.3, "mean_absolute_difference_in_changes_between_members_as_percent_of_their_mean_size": 12.9}}}, {"quantity": "the wurtzite phase's C33, in GPa", "methods_and_checks": ["DFT, for one domain at 0 K, from structures that the learned potential PET-MAD proposed. Each functional has its own relaxations. Against measurements, the stiffness of stress-free cells in r²SCAN+rVV10 had errors of −2 to +5% (5 values) in GaN."], "members": [{"member": "B", "r²SCAN+rVV10": 269.0, "r²SCAN": 269.0, "PBEsol": 257.0, "LDA": 271.0, "HSE06": 273.0}, {"member": "Y", "r²SCAN+rVV10": 246.0, "r²SCAN": 246.0, "PBEsol": 232.0, "LDA": 243.0, "HSE06": 249.0}, {"member": "La", "r²SCAN+rVV10": 250.0, "r²SCAN": 249.0, "PBEsol": 234.0, "LDA": 247.0, "HSE06": 252.0}, {"member": "Lu", "r²SCAN+rVV10": 249.0, "r²SCAN": 250.0, "PBEsol": 236.0, "LDA": 247.0, "HSE06": 252.0}, {"member": "Gd", "r²SCAN+rVV10": 248.0, "r²SCAN": 248.0, "PBEsol": 234.0, "LDA": 246.0, "HSE06": 251.0}, {"member": "In", "r²SCAN+rVV10": 264.0, "r²SCAN": 264.0, "PBEsol": 251.0, "LDA": 264.0, "HSE06": 268.0}], "agreement": {"margin": 1.5, "all methods": {"on_each_member's_sign": {"agree": 6, "disagree": 0}, "on_each_pair's_order": {"agree": 12, "disagree": 0, "too_close_to_tell": 3}}, "r²SCAN against r²SCAN+rVV10": {"on_each_member's_sign": {"agree": 6, "disagree": 0}, "on_each_pair's_order": {"agree": 12, "disagree": 0, "too_close_to_tell": 3}, "mean_difference": 0.0, "mean_absolute_difference_as_percent_of_the_mean_size": 0.1, "mean_absolute_difference_in_changes_between_members_as_percent_of_their_mean_size": 6.1}, "PBEsol against r²SCAN+rVV10": {"on_each_member's_sign": {"agree": 6, "disagree": 0}, "on_each_pair's_order": {"agree": 12, "disagree": 0, "too_close_to_tell": 3}, "mean_difference": -13.7, "mean_absolute_difference_as_percent_of_the_mean_size": 5.4, "mean_absolute_difference_in_changes_between_members_as_percent_of_their_mean_size": 14.6}, "LDA against r²SCAN+rVV10": {"on_each_member's_sign": {"agree": 6, "disagree": 0}, "on_each_pair's_order": {"agree": 12, "disagree": 0, "too_close_to_tell": 3}, "mean_difference": -1.33, "mean_absolute_difference_as_percent_of_the_mean_size": 0.8, "mean_absolute_difference_in_changes_between_members_as_percent_of_their_mean_size": 20.7}, "HSE06 against r²SCAN+rVV10": {"on_each_member's_sign": {"agree": 6, "disagree": 0}, "on_each_pair's_order": {"agree": 12, "disagree": 0, "too_close_to_tell": 3}, "mean_difference": 3.17, "mean_absolute_difference_as_percent_of_the_mean_size": 1.2, "mean_absolute_difference_in_changes_between_members_as_percent_of_their_mean_size": 7.9}}}]}